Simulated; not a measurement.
{"formula": "K2Pb(SO4)2", "space_group": "R-3m", "property": "point defect", "of": {"defect": "Ba on K's site"}, "method": {"name": "HSE06 supercell at one k-point, with the atoms held where r²SCAN left them after a search in PBEsol, and corrected for its size", "program": "VASP 6.6.1, with our DFT code for the band gap and the permittivities, and pydefect 0.10.1 for the correction", "known_error": "Twenty donors' levels were 0.13 eV from measured ones on average, but the eight deeper than 0.1 eV were 0.3 off and the worst 1.2."}, "notes": ["Charges from +1 to −1 were calculated, in a supercell of 78 atoms whose images lie 10.9 Å apart. There, at one mean-value k-point, away from Γ, VASP relaxed ten defect structures with PBEsol, and then, with r²SCAN, the best at each charge that the defect held. A relaxation stops, often at its first step in the second functional, once it is predicted to gain under 4 meV more in the first or 8 meV in the second, and that gain is counted. One that runs out of steps may have up to 50 meV left. The size correction (after Kumagai and Oba) uses a static permittivity of 8 to 45 by axis.", "Only the nearest neighbours are listed, so longer bonds may be left out.", "In such a compound of Pb, HSE06's gap may be too wide as well as too narrow, and the levels' depths err with it.", "The remaining notes are on the crystal's structure and ground state.", "The gap in r²SCAN is typically 20 to 30% too narrow, by our tests.", "With spin–orbit coupling a gap in r²SCAN is usually too narrow, so it needn't be nearer the real one than the gap without."], "caution": "Some of these results are doubtful; see the notes after them.", "values": {"host_band_gap_eV": 6.07, "stable_charges": [1, 0], "further_charges_may_be_stable": true, "transition_levels": [{"charges": "+1/0", "above_valence_band_eV": null, "below_conduction_band_eV": null}]}, "structure": {"cell": {"a": 5.495, "c": 20.831}, "sites": [["K", "6c", 0, 0, 0.2019], ["Pb", "3a", 0, 0, 0], ["S", "6c", 0, 0, 0.4022], ["O", "6c", 0, 0, 0.3315], ["O", "18h", 0.1471, 0.8529, 0.5734]], "relaxed_in": "r²SCAN", "starting_structure": "a measured one from the Crystallography Open Database"}, "ground_state": {"method": "r²SCAN", "program": "our DFT code", "energy_above_hull_meV_per_atom": 0, "magnetic_order": "none"}, "notes_on_the_results": {"notes": ["VASP then ran HSE06 on two of the defect's structures and on the perfect cell, with the atoms held. Those are the states that were stable in r²SCAN or might become so, and the hybrid hasn't tested any other charge. The valence-band top is the perfect cell's highest level, moved by r²SCAN's step from its k-point to the true top, and the gap of 6.1 eV is HSE06's by our DFT code. These values leave out spin–orbit coupling, which narrows the ground state's gap by 0.72 eV.", "As the Fermi level rises through the gap, the defect's charge goes from +1 to 0. (+1/0) isn't settled: at a charge of 0, the study in r²SCAN, with self-interaction taken out, traps its electron, and the hybrid binds it less than that study does, and by under 0.6 eV if at all, on a structure from that study. It isn't known whether the defect can turn negative.", "Counting from the valence-band top, the study from r²SCAN's energies, in the same gap, has (+1/0) at 4.99 eV. That study's energy at a charge of 0 isn't plain r²SCAN's, whose self-interaction tends to spread a carrier. The trapped electron's energy is taken from its orbital, as calculated in the same structure without that carrier.", "At a charge of +1, it has 10 O at 2.67 to 2.86 Å, where K had 10 O at 2.70 to 2.87 Å.", "With self-interaction taken out, the study in r²SCAN traps an electron 1.07 eV from the conduction-band bottom, at a charge of 0. Methods can differ by half an eV or more on such a carrier, even on one structure.", "At a charge of −1 the extra electrons spread widely from each of the search's usual starting structures that settled in PBEsol, whose conduction band lies too low. So four distorted starting structures were relaxed again at a k-point where that band lies 0.24 eV higher. None gave a settled structure with those electrons localised in the gap. A DX centre isn't ruled out.", "These further numbers aren't settled. A state at a charge of 0 isn't counted, since a carrier is bound less than in r²SCAN with its self-interaction taken out. If it is counted, then by HSE06's own states, at +1 and 0, (+1/0) lies 0.30 eV below the conduction-band bottom.", "No starting structure put a second electron into the first one's distortion, so a state with two may lie lower than any here, which would deepen its level or add one.", "The remaining notes are on the crystal's structure and ground state.", "Learned potentials relaxed some other structures of this formula and put them higher, and DFT didn't calculate them, so one may still be lower."]}, "run_times": {"this_property": ["Our DFT code, r²SCAN single point, 2 runs (13 atoms): 7 s (108 k-points) and 9 s (245 k-points) on 4 vCPUs (AMD EPYC).", "Our DFT code, HSE06 single point with band energies (13 atoms, 36 k-points, bands at 3 k-points): 33 s on 16 vCPUs (AMD EPYC).", "Our DFT code, r²SCAN single point with band energies (13 atoms, 108 k-points, bands at 4 k-points): 6 s on 4 vCPUs (AMD EPYC).", "Our DFT code, r²SCAN DFPT Γ-point phonons, permittivity and Born charges with their ground state (13 atoms, 108 k-points, further k-points of its own for the field's response): 24 s on 16 vCPUs (AMD EPYC).", "pydefect, finite-size charge corrections, 17 runs: 2 to 4 s each on 4 vCPUs, summing to 49 s.", "Its runs, timed or not, include those on the perfect crystal, and the semilocal search for the defect's structures."]}}